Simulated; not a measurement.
{"formula": "LiAl2Br8", "space_group": "C2/m", "property": "electric field gradients and quadrupole couplings", "method": {"name": "r²SCAN+rVV10", "program": "dft", "known_error": "In our tests on 74 crystals, none a known magnet or with a U, 83 quadrupole couplings lay typically 10% from the measured ones, but small ones can be far off, and in four salts with nearly degenerate d orbitals Fe's Mössbauer splittings were mostly 1.6 to 3 times too large."}, "notes": ["The gradients are for atoms at rest. Vzz is the tensor's principal value of largest size. A coupling is the size of eQVzz/h, for the isotope's tabulated quadrupole moment Q (Stone, IAEA, INDC(NDS)-0833, 2021). A site's number counts its element's sites in the structure's order.", "The gradients are those of the magnetic state, whose order, uneven filling of the orbitals or slight distortion can give a site a gradient or an asymmetry that the structure's symmetry forbids. Where it makes a site's atoms differ, the largest is given. An NQR line leaves out the hyperfine field of that order, which would split it.", "The remaining notes are on the crystal's structure and ground state.", "Without a U, r²SCAN+rVV10 can turn an insulating oxide or halide with moments into a metal.", "r²SCAN+rVV10 can give a metal moments that are too large, or that the real one lacks, and can choose the wrong order."], "caution": "Some of these results are doubtful; see the notes after them.", "structure": {"cell": {"a": 14.237, "b": 7.166, "c": 6.412, "beta": 90.96}, "sites": [["Li", "2a", 0, 0, 0], ["Al", "4i", 0.1612, 0, 0.6297], ["Br", "4i", 0.1672, 0, 0.2667], ["Br", "4i", 0.3158, 0, 0.749], ["Br", "8j", 0.0814, 0.2531, 0.7566]], "relaxed_in": "r²SCAN+rVV10", "starting_structure": "a calculated one from the Alexandria database"}, "values": {"sites": {"Li": {"Vzz_1e21_V_per_m2": 0.09, "asymmetry": 0.16, "isotope": "7Li", "quadrupole_coupling_size_MHz": 0.085, "highest_NQR_line_MHz": 0.043}, "Al": {"Vzz_1e21_V_per_m2": 0.49, "asymmetry": 0.84, "isotope": "27Al", "quadrupole_coupling_size_MHz": 1.74, "highest_NQR_line_MHz": 0.474}, "Br1": {"Vzz_1e21_V_per_m2": -24.2, "asymmetry": 0.58, "Vzz_axis": "along a", "isotope": "79Br", "quadrupole_coupling_size_MHz": 181, "highest_NQR_line_MHz": 95.5}, "Br2": {"Vzz_1e21_V_per_m2": -29.5, "asymmetry": 0.19, "Vzz_axis": "at 90° to its shortest bond (to Al)", "isotope": "79Br", "quadrupole_coupling_size_MHz": 220, "highest_NQR_line_MHz": 111}, "Br3": {"Vzz_1e21_V_per_m2": 26.6, "asymmetry": 0.27, "Vzz_axis": "towards a neighbouring Al", "isotope": "79Br", "quadrupole_coupling_size_MHz": 198, "highest_NQR_line_MHz": 100}}}, "ground_state": {"method": "r²SCAN+rVV10", "program": "dft", "energy_above_hull_meV_per_atom": 71, "magnetic_order": "ferromagnetic", "kind_of_order_is_decided_in_this_method": false}, "notes_on_the_results": {"notes": ["By Löwdin's projections, Br1's p orbital along the axis of Vzz holds 1.91 electrons, and the two across it 1.69 each on average; Br2's p orbital along the axis of Vzz holds 1.92 electrons, and the two across it 1.67 each on average; Br3's p orbital along the axis of Vzz holds 1.63 electrons, and the two across it 1.89 each on average. These counts move charge from anions to cations, so they compare only between sites with like neighbours, and to about 0.03 electron. In our tests such counts followed large changes of a gradient, but not always those of about 10%.", "At Li and Al, a coarser mesh of k-points may change the gradient by up to a quarter, or by 0.04 × 10²¹ V/m² where it is small.", "Where the asymmetry is near 1, Vzz's sign and axis say little.", "The remaining notes are on the crystal's structure and ground state.", "The crystal's relaxation moved far from the starting structure.", "The magnetic order is undecided, since the lowest states are too close to rank with confidence.", "The ground state's Fermi level lies about 0.4 eV below a gap of about 4.4 eV, with 1 hole between them for every 11 atoms."]}, "run_times": {"this_property": ["r²SCAN+rVV10 single point with electric field gradients, 2 runs (11 atoms, spin-polarised): 37 s (288 k-points) and 69 s (576 k-points) on 16 vCPUs (Intel Xeon).", "r²SCAN+rVV10 single point (11 atoms, 320 k-points, spin-polarised): 45 s on 16 vCPUs (Intel Xeon).", "Together these used 40 vCPU-minutes."]}}